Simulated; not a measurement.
{"series": "Ions by the loss of F from TaOₙF, in the gas", "what_changes": "the number of O ligands, n", "about": "These values are gathered from the members' own records, and the series may have further members that aren't given here. A pair of members is compared in the methods that have both. The methods disagree on it if two put it in opposite orders, each by more than any stated margin, and it's otherwise too close to tell if one is within that margin. Signs are counted likewise. A percentage is null where the mean size is within the margin. Agreement between methods doesn't show that they're right.", "quantities": [{"quantity": "the threshold at 0 K of dissociative attachment, with the electron on what is lost, in eV", "methods_and_checks": ["A threshold is the least energy that an electron has to bring for the parts at rest, with no barrier or resonance calculated, and a negative one means that the step gives out energy. Single points in PySCF, in a triple-zeta basis with diffuse functions (quadruple zeta for CCSD(T)), on ωB97X-D3(BJ) structures, with a shared spin–orbit shift and, unless the value is vertical, zero-point energy. A member may never have been made. Each ion has the lowest form that any start reached. Other isomers weren't searched for, and may lie lower. Thresholds of attachment aren't checked against measurements."], "members": [{"member": "e⁻ + TaF → Ta + F⁻", "note": "The spin–orbit shift, which is only rough for a transition metal's ions, is 0.18 eV for this value. In the reference determinant of CCSD(T), TaF is a mixture of spins (⟨S²⟩ is 2.16, against 2.00 for a pure triplet), which makes CCSD(T) and B2GP-PLYP-D3(BJ) less sure. Its own record has more doubts.", "ωB97M-V": 2.58, "PBE0-D3(BJ)": 2.66, "r²SCAN-D4": 2.73, "B2GP-PLYP-D3(BJ)": 2.52, "CCSD(T)": 2.66}, {"member": "e⁻ + TaOF → TaO + F⁻", "note": "In ωB97M-V, TaOF is a mixture of spins (⟨S²⟩ is 0.41, against 0.00 for a pure singlet), and no energy is corrected for that.", "ωB97M-V": 2.56, "PBE0-D3(BJ)": 2.72, "r²SCAN-D4": 2.87, "B2GP-PLYP-D3(BJ)": 2.48, "CCSD(T)": 2.5}, {"member": "e⁻ + TaO2F → TaO2 + F⁻", "ωB97M-V": 2.72, "PBE0-D3(BJ)": 2.6, "r²SCAN-D4": 2.69, "B2GP-PLYP-D3(BJ)": 2.56, "CCSD(T)": 2.61}], "agreement": {"margin": 0.05, "all methods": {"on_each_member's_sign": {"agree": 3, "disagree": 0}, "on_each_pair's_order": {"agree": 0, "disagree": 3}}, "PBE0-D3(BJ) against ωB97M-V": {"on_each_member's_sign": {"agree": 3, "disagree": 0}, "on_each_pair's_order": {"agree": 0, "disagree": 2, "too_close_to_tell": 1}, "mean_difference": 0.04, "mean_absolute_difference_as_percent_of_the_mean_size": 4.6, "mean_absolute_difference_in_changes_between_members_as_percent_of_their_mean_size": 175.0}, "r²SCAN-D4 against ωB97M-V": {"on_each_member's_sign": {"agree": 3, "disagree": 0}, "on_each_pair's_order": {"agree": 0, "disagree": 1, "too_close_to_tell": 2}, "mean_difference": 0.143, "mean_absolute_difference_as_percent_of_the_mean_size": 6.2, "mean_absolute_difference_in_changes_between_members_as_percent_of_their_mean_size": 212.5}, "B2GP-PLYP-D3(BJ) against ωB97M-V": {"on_each_member's_sign": {"agree": 3, "disagree": 0}, "on_each_pair's_order": {"agree": 1, "disagree": 0, "too_close_to_tell": 2}, "mean_difference": -0.1, "mean_absolute_difference_as_percent_of_the_mean_size": 3.8, "mean_absolute_difference_in_changes_between_members_as_percent_of_their_mean_size": 62.5}, "CCSD(T) against ωB97M-V": {"on_each_member's_sign": {"agree": 3, "disagree": 0}, "on_each_pair's_order": {"agree": 1, "disagree": 0, "too_close_to_tell": 2}, "mean_difference": -0.03, "mean_absolute_difference_as_percent_of_the_mean_size": 3.2, "mean_absolute_difference_in_changes_between_members_as_percent_of_their_mean_size": 118.8}}}, {"quantity": "the threshold at 0 K of dissociative ionisation, in eV", "methods_and_checks": ["A threshold is the least energy that an electron has to bring for the parts at rest, with no barrier or resonance calculated, and a negative one means that the step gives out energy. Single points in PySCF, in a triple-zeta basis with diffuse functions (quadruple zeta for CCSD(T)), on ωB97X-D3(BJ) structures, with a shared spin–orbit shift and, unless the value is vertical, zero-point energy. A member may never have been made. Each ion has the lowest form that any start reached. Other isomers weren't searched for, and may lie lower. The check that follows covers only the members that are marked as within it. On 16 measured thresholds of dissociative ionisation (of halomethanes, three hydrides and three carbonyls), ωB97M-V is off by a mean of 0.25 eV (2.1%), which passes the limit of 3% that was set beforehand, as do its trends."], "members": [{"member": "e⁻ + TaF → Ta⁺ + F + 2 e⁻", "note": "In the reference determinant of CCSD(T), TaF is a mixture of spins (⟨S²⟩ is 2.16, against 2.00 for a pure triplet), which makes CCSD(T) and B2GP-PLYP-D3(BJ) less sure. One determinant may give only part of the spin–orbit lowering of the free Ta⁺, so thresholds that produce it may be too high.", "ωB97M-V": 13.62, "PBE0-D3(BJ)": 13.27, "r²SCAN-D4": 13.27, "B2GP-PLYP-D3(BJ)": 13.49, "CCSD(T)": 13.64}, {"member": "e⁻ + TaOF → TaO⁺ + F + 2 e⁻", "note": "In ωB97M-V, TaOF is a mixture of spins (⟨S²⟩ is 0.41, against 0.00 for a pure singlet), and no energy is corrected for that.", "ωB97M-V": 13.97, "PBE0-D3(BJ)": 13.74, "r²SCAN-D4": 13.93, "B2GP-PLYP-D3(BJ)": 13.73, "CCSD(T)": 13.84}, {"member": "e⁻ + TaO2F → TaO2⁺ + F + 2 e⁻", "ωB97M-V": 14.65, "PBE0-D3(BJ)": 14.54, "r²SCAN-D4": 14.71, "B2GP-PLYP-D3(BJ)": 14.48, "CCSD(T)": 14.5}], "agreement": {"margin": 0.05, "all methods": {"on_each_member's_sign": {"agree": 3, "disagree": 0}, "on_each_pair's_order": {"agree": 3, "disagree": 0}}, "PBE0-D3(BJ) against ωB97M-V": {"on_each_member's_sign": {"agree": 3, "disagree": 0}, "on_each_pair's_order": {"agree": 3, "disagree": 0}, "mean_difference": -0.23, "mean_absolute_difference_as_percent_of_the_mean_size": 1.6, "mean_absolute_difference_in_changes_between_members_as_percent_of_their_mean_size": 23.3}, "r²SCAN-D4 against ωB97M-V": {"on_each_member's_sign": {"agree": 3, "disagree": 0}, "on_each_pair's_order": {"agree": 3, "disagree": 0}, "mean_difference": -0.11, "mean_absolute_difference_as_percent_of_the_mean_size": 1.1, "mean_absolute_difference_in_changes_between_members_as_percent_of_their_mean_size": 39.8}, "B2GP-PLYP-D3(BJ) against ωB97M-V": {"on_each_member's_sign": {"agree": 3, "disagree": 0}, "on_each_pair's_order": {"agree": 3, "disagree": 0}, "mean_difference": -0.18, "mean_absolute_difference_as_percent_of_the_mean_size": 1.3, "mean_absolute_difference_in_changes_between_members_as_percent_of_their_mean_size": 10.7}, "CCSD(T) against ωB97M-V": {"on_each_member's_sign": {"agree": 3, "disagree": 0}, "on_each_pair's_order": {"agree": 3, "disagree": 0}, "mean_difference": -0.0867, "mean_absolute_difference_as_percent_of_the_mean_size": 0.7, "mean_absolute_difference_in_changes_between_members_as_percent_of_their_mean_size": 16.5}}}, {"quantity": "the threshold at 0 K of dissociative attachment, with the electron on what remains, in eV", "methods_and_checks": ["A threshold is the least energy that an electron has to bring for the parts at rest, with no barrier or resonance calculated, and a negative one means that the step gives out energy. Single points in PySCF, in a triple-zeta basis with diffuse functions (quadruple zeta for CCSD(T)), on ωB97X-D3(BJ) structures, with a shared spin–orbit shift and, unless the value is vertical, zero-point energy. A member may never have been made. Each ion has the lowest form that any start reached. Other isomers weren't searched for, and may lie lower. Thresholds of attachment aren't checked against measurements."], "members": [{"member": "e⁻ + TaF → Ta⁻ + F", "note": "The spin–orbit shift, which is only rough for a transition metal's ions, is 0.13 eV for this value. In the reference determinant of CCSD(T), TaF is a mixture of spins (⟨S²⟩ is 2.16, against 2.00 for a pure triplet), which makes CCSD(T) and B2GP-PLYP-D3(BJ) less sure. Its own record has more doubts.", "ωB97M-V": 6.13, "PBE0-D3(BJ)": 5.74, "r²SCAN-D4": 5.8, "B2GP-PLYP-D3(BJ)": 6.08, "CCSD(T)": 6.02}, {"member": "e⁻ + TaOF → TaO⁻ + F", "note": "In ωB97M-V, TaOF is a mixture of spins (⟨S²⟩ is 0.41, against 0.00 for a pure singlet), and no energy is corrected for that. Its own record has more doubts.", "ωB97M-V": 5.11, "PBE0-D3(BJ)": 4.99, "r²SCAN-D4": 5.28, "B2GP-PLYP-D3(BJ)": 5.17, "CCSD(T)": 4.98}, {"member": "e⁻ + TaO2F → TaO2⁻ + F", "ωB97M-V": 3.75, "PBE0-D3(BJ)": 3.76, "r²SCAN-D4": 4.06, "B2GP-PLYP-D3(BJ)": 3.77, "CCSD(T)": 3.54}], "agreement": {"margin": 0.05, "all methods": {"on_each_member's_sign": {"agree": 3, "disagree": 0}, "on_each_pair's_order": {"agree": 3, "disagree": 0}}, "PBE0-D3(BJ) against ωB97M-V": {"on_each_member's_sign": {"agree": 3, "disagree": 0}, "on_each_pair's_order": {"agree": 3, "disagree": 0}, "mean_difference": -0.167, "mean_absolute_difference_as_percent_of_the_mean_size": 3.5, "mean_absolute_difference_in_changes_between_members_as_percent_of_their_mean_size": 16.8}, "r²SCAN-D4 against ωB97M-V": {"on_each_member's_sign": {"agree": 3, "disagree": 0}, "on_each_pair's_order": {"agree": 3, "disagree": 0}, "mean_difference": 0.05, "mean_absolute_difference_as_percent_of_the_mean_size": 5.4, "mean_absolute_difference_in_changes_between_members_as_percent_of_their_mean_size": 26.9}, "B2GP-PLYP-D3(BJ) against ωB97M-V": {"on_each_member's_sign": {"agree": 3, "disagree": 0}, "on_each_pair's_order": {"agree": 3, "disagree": 0}, "mean_difference": 0.01, "mean_absolute_difference_as_percent_of_the_mean_size": 0.9, "mean_absolute_difference_in_changes_between_members_as_percent_of_their_mean_size": 4.6}, "CCSD(T) against ωB97M-V": {"on_each_member's_sign": {"agree": 3, "disagree": 0}, "on_each_pair's_order": {"agree": 3, "disagree": 0}, "mean_difference": -0.15, "mean_absolute_difference_as_percent_of_the_mean_size": 3.0, "mean_absolute_difference_in_changes_between_members_as_percent_of_their_mean_size": 4.2}}}]}